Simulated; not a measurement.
{"material": "amorphous Si₆₅N₂₅H₁₀ at 2.243 g/cm³", "family": "covalent amorphous films", "design": {"base": "Si", "second": "H", "second_percent": 10, "third": "N", "third_percent": 25, "fourth": null, "fourth_percent": 0, "packing": 89}, "nominal_atomic_percent": {"H": 10.0, "N": 25.0, "Si": 65.0}, "method": "One cell of this glass, which learned potentials quenched from the melt and DFT then relaxed. One cell's values scatter about the glass's. Springs hindered gas molecules from forming while it was hot, and where there is Si they also hinder any O from bonding to C or H. The density is an input. So fast a quench leaves far more dangling bonds than a real film has, and the composition may really crystallise or unmix. VASP then calculated the cells in r²SCAN+rVV10 at one k-point, without spin. A cell counts as relaxed if no force is over 0.15 eV/Å. A learned potential proposes how the ions follow a strain or a field, and directions in which it slides are pinned. That can leave one cell's modulus a fifth too high. The moduli are Voigt's averages, an upper bound. Neighbours are counted within 0.4 Å of the sum of their covalent radii but not across four-membered rings, and their means are over the atoms other than hydrogen. The mean bond length averages each kind of bond's median, and leaves out bonds to hydrogen. The formation energy is from the elements' crystals and molecules, whose runs had their own cutoff and k-meshes, with no correction. The electrons' responses are plain r²SCAN's. The spectrum is of independent electrons on a finer mesh, with the empty bands raised by HSE06's shift. The index is at 633 nm, from ε∞ in a finite field, with that spectrum's dispersion. A defect's absorption can pull a cell's index below √ε∞.", "check_against_measurements": {"summary": "Against measurements on deposited films, at their measured densities, this method's mean error, and its root-mean-square error in a change, were: Young's modulus 15% high and 31% (9 cases, and 4 with no value); index 31% high and 76% (10 cases, and 7 with no value); dielectric constant κ 4% low and 23% (13 cases, and 1 with no value). Over amorphous materials of all sorts, they were 1% high and 2% for 50 bond lengths, and 1% high and 13% for 53 coordination numbers. The index did no better than predicting no change. No formation energy or thermal conductivity was compared.", "properties": {"Young's modulus": {"bar": "missed, with an error in a change of 31%, against a bar of 22% and 143% for predicting no change", "least_change_taken_as_resolved": "37%"}, "dielectric constant κ": {"bar": "missed, with an error in a change of 23%, against a bar of 15% and 40% for predicting no change", "least_change_taken_as_resolved": "27%"}, "mean bond length": {"bar": "missed, with an error in a change of 2.7% among films, against a bar of 2% and 22% for predicting no change", "least_change_taken_as_resolved": "4%"}, "mean coordination number": {"bar": "missed, with an error in a change of 13% (15% among films), against a bar of 10% and 69% for predicting no change", "least_change_taken_as_resolved": "17%"}}, "failed": {"refractive index": "an error in a change of 76%, against a bar of 3.5% and 18% for predicting no change"}}, "atoms_in_the_cell": {"H": 11, "N": 27, "Si": 70}, "density_g_per_cm3": 2.243, "youngs_modulus_gpa": 116.401, "mean_coordination": 3.629, "mean_bond_length_angstrom": 2.099, "formation_energy_ev_per_atom": -0.27, "pressure_gpa": -4.299, "static_dielectric_constant": 12.91, "refractive_index": 3.272, "bulk_modulus_gpa": 66.012, "shear_modulus_gpa": 48.255, "electronic_dielectric_constant": 9.968, "hse06_gap_between_levels_at_gamma_ev": 0.748, "failures": [], "structure_from_the_learned_potential": {"cubic_cell_side_angstrom": 12.036, "positions_angstrom": {"H": [[6.639, 6.18, 6.871], [11.643, 3.821, 3.284], [2.331, 5.461, 7.477], [0.555, 6.019, 8.923], [5.94, 4.086, 11.759], [8.072, 3.643, 6.448], [10.916, 4.787, 8.131], [5.186, 0.248, 5.848], [2.056, 11.787, 5.76], [5.816, 10.039, 6.222], [3.518, 8.811, 6.865]], "N": [[1.666, 10.401, 9.896], [8.439, 1.069, 6.223], [10.645, 3.002, 10.03], [5.177, 6.921, 10.921], [1.041, 3.495, 8.701], [6.505, 9.464, 11.265], [2.2, 11.564, 0.363], [3.668, 2.298, 8.574], [3.727, 9.353, 11.742], [4.777, 4.292, 6.556], [2.579, 6.884, 4.933], [3.288, 2.756, 4.731], [5.391, 4.464, 9.235], [8.514, 1.432, 8.971], [7.995, 3.951, 10.13], [10.754, 2.35, 7.31], [2.892, 5.439, 9.974], [6.224, 2.146, 7.586], [3.953, 11.863, 10.091], [5.914, 1.953, 10.209], [8.797, 1.833, 11.774], [4.409, 6.767, 8.148], [1.27, 0.68, 8.052], [6.31, 2.671, 4.783], [4.765, 5.109, 3.884], [4.635, 9.297, 9.196], [6.468, 11.51, 9.057]], "Si": [[11.34, 3.422, 8.525], [4.974, 3.304, 7.967], [3.259, 10.257, 4.396], [4.294, 2.535, 1.609], [10.278, 9.186, 11.998], [0.497, 6.342, 1.909], [7.264, 2.409, 6.243], [10.707, 4.209, 11.35], [4.82, 3.651, 4.918], [3.576, 8.287, 8.248], [7.984, 0.341, 0.177], [9.676, 7.407, 9.182], [0.719, 11.852, 9.512], [6.851, 8.86, 0.858], [1.737, 8.467, 4.902], [8.995, 2.516, 10.205], [2.835, 2.598, 11.798], [6.443, 10.408, 2.602], [9.623, 8.562, 3.88], [9.809, 11.201, 1.28], [4.812, 10.985, 8.782], [1.156, 0.834, 11.729], [2.055, 2.257, 7.95], [10.697, 11.075, 8.53], [0.213, 5.846, 11.701], [0.129, 9.463, 7.115], [10.275, 7.874, 6.601], [8.087, 5.817, 0.928], [0.817, 11.758, 6.606], [2.121, 10.849, 1.998], [2.937, 10.759, 11.047], [9.299, 9.676, 9.88], [11.423, 0.948, 1.255], [4.339, 6.697, 4.64], [8.988, 0.632, 4.598], [1.135, 4.424, 3.018], [6.223, 0.788, 1.845], [11.433, 0.531, 4.834], [11.495, 2.648, 5.705], [1.323, 8.864, 9.116], [5.16, 6.049, 6.745], [8.961, 7.915, 1.533], [2.363, 4.974, 11.56], [5.034, 8.695, 10.773], [9.882, 2.675, 0.876], [6.331, 3.642, 10.41], [3.321, 8.812, 1.353], [6.794, 1.172, 8.903], [4.519, 5.895, 9.632], [2.777, 6.451, 1.359], [11.673, 7.801, 10.515], [10.425, 4.262, 4.268], [7.335, 10.792, 10.449], [2.56, 2.407, 3.176], [8.708, 10.663, 3.388], [11.866, 7.91, 3.59], [4.506, 5.037, 2.128], [5.837, 6.607, 0.585], [4.163, 1.573, 10.121], [1.96, 3.254, 5.837], [8.707, 3.92, 2.498], [1.714, 5.115, 8.762], [9.56, 1.071, 7.605], [11.355, 6.252, 5.225], [1.516, 5.468, 5.133], [7.365, 2.147, 3.434], [0.867, 0.592, 3.009], [8.827, 5.415, 10.724], [4.745, 8.822, 3.336], [4.647, 10.978, 6.311]]}}, "structure_relaxed_by_dft": {"cubic_cell_side_angstrom": 12.036, "positions_angstrom": {"H": [[6.661, 6.137, 6.919], [11.638, 3.727, 3.25], [2.239, 5.549, 7.488], [0.485, 5.977, 9.037], [5.904, 4.076, 11.772], [8.093, 3.639, 6.468], [10.917, 4.773, 8.076], [4.765, 0.482, 5.948], [2.074, 0.076, 5.697], [5.891, 10.423, 6.105], [3.526, 8.831, 6.848]], "N": [[1.677, 10.403, 9.926], [8.459, 1.054, 6.233], [10.639, 3.014, 10.012], [5.179, 6.902, 10.901], [1.044, 3.487, 8.694], [6.49, 9.468, 11.239], [2.228, 11.573, 0.401], [3.675, 2.284, 8.586], [3.732, 9.334, 11.752], [4.785, 4.281, 6.561], [2.585, 6.836, 4.917], [3.29, 2.731, 4.748], [5.386, 4.449, 9.234], [8.516, 1.428, 8.964], [7.986, 3.952, 10.129], [10.775, 2.312, 7.302], [2.885, 5.438, 9.963], [6.232, 2.137, 7.589], [3.967, 11.85, 10.107], [5.917, 1.949, 10.213], [8.802, 1.832, 11.759], [4.397, 6.749, 8.123], [1.295, 0.659, 8.065], [6.328, 2.658, 4.794], [4.778, 5.079, 3.899], [4.629, 9.282, 9.18], [6.458, 11.506, 9.05]], "Si": [[11.342, 3.415, 8.507], [4.975, 3.287, 7.968], [3.251, 10.188, 4.429], [4.293, 2.543, 1.606], [10.282, 9.222, 11.983], [0.521, 6.327, 1.926], [7.286, 2.402, 6.259], [10.683, 4.227, 11.33], [4.827, 3.63, 4.932], [3.57, 8.272, 8.225], [7.984, 0.338, 0.16], [9.717, 7.389, 9.155], [0.721, 11.853, 9.541], [6.825, 8.883, 0.84], [1.69, 8.421, 5.006], [8.992, 2.521, 10.189], [2.834, 2.601, 11.791], [6.433, 10.412, 2.584], [9.594, 8.531, 3.828], [9.805, 11.228, 1.272], [4.805, 10.972, 8.783], [1.173, 0.841, 11.755], [2.064, 2.24, 7.956], [10.727, 11.056, 8.535], [0.212, 5.815, 11.723], [0.166, 9.536, 7.14], [10.326, 7.846, 6.636], [8.105, 5.841, 0.872], [0.91, 11.764, 6.58], [2.133, 10.846, 2.041], [2.951, 10.758, 11.071], [9.31, 9.667, 9.861], [11.416, 0.969, 1.261], [4.346, 6.668, 4.64], [8.997, 0.619, 4.602], [1.119, 4.379, 3.014], [6.231, 0.809, 1.84], [11.433, 0.471, 4.831], [11.515, 2.596, 5.695], [1.345, 8.878, 9.119], [5.187, 6.027, 6.744], [8.94, 7.944, 1.485], [2.371, 4.968, 11.555], [5.032, 8.679, 10.761], [9.879, 2.689, 0.864], [6.326, 3.64, 10.417], [3.334, 8.775, 1.358], [6.799, 1.166, 8.908], [4.516, 5.884, 9.613], [2.803, 6.401, 1.379], [11.714, 7.782, 10.522], [10.447, 4.244, 4.273], [7.344, 10.774, 10.417], [2.574, 2.366, 3.188], [8.693, 10.662, 3.371], [11.852, 7.871, 3.597], [4.529, 5.025, 2.146], [5.845, 6.596, 0.566], [4.17, 1.556, 10.141], [1.968, 3.239, 5.853], [8.712, 3.943, 2.487], [1.672, 5.126, 8.777], [9.581, 1.025, 7.619], [11.365, 6.219, 5.238], [1.518, 5.422, 5.132], [7.382, 2.171, 3.433], [0.85, 0.602, 3.012], [8.83, 5.438, 10.664], [4.759, 8.795, 3.336], [4.561, 11.092, 6.311]]}}, "run_times": ["melt and quenches on learned NEPs in LAMMPS, and an anneal on PET-MAD-S 1.6, 6 runs (108 to 109 atoms): 2,814 to 3,683 s each on 4 vCPUs (Intel Xeon).", "r²SCAN+rVV10 relaxation in VASP, 6 runs (108 to 109 atoms): 371 to 1,136 s each on 16 vCPUs (AMD EPYC, Intel Xeon).", "r²SCAN response to a field in VASP, 3 runs (108 to 109 atoms): 1,288 to 4,168 s each on 16 vCPUs (AMD EPYC, Intel Xeon).", "r²SCAN response to a field in VASP (again, by damped steps, as the Born charges had missed their sum rule) (108 atoms): 5,479 s on 16 vCPUs (AMD EPYC).", "r²SCAN+rVV10 force constants in VASP, 3 runs (108 to 109 atoms): 709 to 889 s each on 16 vCPUs (AMD EPYC).", "r²SCAN+rVV10 elastic constants in VASP, 6 runs (108 to 109 atoms): 823 to 1,857 s each on 16 vCPUs (AMD EPYC, Intel Xeon).", "HSE06 levels in VASP, 4 runs (108 to 109 atoms): 98 to 259 s each on 16 vCPUs (AMD EPYC, Intel Xeon).", "r²SCAN optical spectrum in VASP, 4 runs (108 to 109 atoms): 497 to 1,063 s each on 16 vCPUs (AMD EPYC, Intel Xeon).", "r²SCAN response to a field in VASP, with no result: 96 s on 16 vCPUs (AMD EPYC)."]}